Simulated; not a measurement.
{"formula": "Pd16B3", "space_group": "C2/c", "property": "orbital make-up of the electronic states", "method": {"name": "r²SCAN, with Löwdin's projections of the states", "program": "our DFT code", "known_error": "In our tests on 61 crystals, our DFT code and VASP agreed within 0.05 eV on a centre and 1 point on a share nine times in ten, but another choice of orbitals often changes a share by 10 to 60% of itself, and typically moves a centre by 0.1 eV, or by 0.3 for an early metal's d and 0.7 for a metal's p."}, "notes": ["Our DFT code projects the states on free atoms' orbitals, made orthogonal by Löwdin's method, and our own script averages over energy, so counts and shares are approximate.", "A shell's centre is the mean energy of the middle 80% of its filled states, over all its element's atoms, and its marks are the means around their 10% and 90% points. Its count includes its share of the bonds, so a formally empty shell has one too.", "Energies are from the Fermi level, and states are counted down to −12 eV, or −17 for B 2p. A shell may have gaps between its marks, so its centre is a mean and needn't be a level. Weight in a distant band can pull a mark far out, and the centre too.", "Densities of states are of both spins, and are converged to about 5%, except beside narrow peaks and in dips. Those at the Fermi level are averaged over about 0.1 eV, so beside a steep edge they take in its tail.", "The rest of the states lies in shells that aren't named, such as most elements' outer s, or in no orbital, as between the atoms. Most metals' empty p shells aren't projected on, so their neighbours' counts and shares take in part of that weight."], "values": {"filled_shells": {"Pd 4d": {"electrons_per_atom": 9.3, "centre_eV": -2.59, "lower_mark_eV": -4.9, "upper_mark_eV": -0.6}, "B 2p": {"electrons_per_atom": 2.2, "centre_eV": -5.02, "lower_mark_eV": -6.0, "upper_mark_eV": -2.2}}, "states_at_the_fermi_level_per_eV_per_atom": 0.33, "mean_states_per_eV_per_atom_in_ranges_from_the_fermi_level": {"−1.5 to 0 eV": 1.47, "−0.3 to 0 eV": 0.77, "0 to 0.3 eV": 0.3, "0 to 1.5 eV": 0.29}, "shares_at_the_fermi_level_percent": {"Pd 4d": 74, "B 2p": 5, "the rest": 22}, "states_at_the_fermi_level_per_eV_per_atom_of_its_element": {"Pd 4d": 0.29, "B 2p": 0.096}}, "structure": {"cell": {"a": 16.203, "b": 8.108, "c": 9.009, "beta": 116.76}, "sites": [["Pd", "4e", 0, 0.1209, 0.25], ["Pd", "4e", 0, 0.6295, 0.25], ["Pd", "8f", 0.0583, 0.125, -0.0001], ["Pd", "8f", 0.0642, 0.3757, 0.5067], ["Pd", "8f", 0.1234, 0.1243, 0.7448], ["Pd", "8f", 0.1271, 0.3743, 0.2499], ["Pd", "8f", 0.1861, 0.3776, 0.9992], ["Pd", "8f", 0.1872, 0.1339, 0.5001], ["Pd", "8f", 0.2491, 0.376, 0.745], ["B", "4e", 0, 0.3751, 0.25], ["B", "8f", 0.1834, 0.1167, 0.9995]], "relaxed_in": "r²SCAN", "starting_structure": "a calculated one from the Materials Project"}, "ground_state": {"method": "r²SCAN", "program": "our DFT code", "energy_above_hull_meV_per_atom": 0, "magnetic_order": "none"}, "notes_on_the_results": {"notes": ["Within 1.5 eV of the Fermi level the density of states, per eV and atom and averaged over about 0.1 eV, is highest (2.06) at −0.50 eV. Within 1.5 eV of the Fermi level it is lowest (0.27) at +1.05 eV."]}, "run_times": {"this_property": ["Our DFT code, r²SCAN single point with density of states (38 atoms, 5×5×5 k-mesh, 800-point k-mesh for the density of states): 5.3 min on 16 vCPUs (AMD EPYC)."]}}